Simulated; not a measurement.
{"formula": "Mg2Ni3Si", "space_group": "P6_3/mmc", "property": "relaxed structure and formation energy", "method": {"name": "r²SCAN", "program": "dft", "known_error": "On alloys and other crystals with few anions or none in our tests, it missed measured formation enthalpies by 0.05 eV per atom and volumes by 1.5% on average. Its competing phases and elements may have used any of our builds. Put on one zero, their energies agreed within 0.13 meV per atom in nine of ten, but about one magnetic run in fifty ended in another state."}, "notes": ["A learned potential took the relaxation's first steps, and DFT finished it. No distortion of lower symmetry was looked for, except any that an order of spins or orbitals brings, so the crystal may be unstable against one.", "The hull is built from a list of measured and predicted phases of these elements, in the same method. Most of those were relaxed by a learned potential and then loosely by DFT, which in a few left the potential's cell as it was.", "In our tests the cohesive energies of 22 transition metals missed by 0.4 eV per atom on average, and a compound carries its elements' errors in proportion.", "The states at the Fermi level are averaged over about 0.1 eV.", "The formation energy is relative to hcp Mg, ferromagnetic fcc Ni and diamond Si."], "values": {"formation_energy_eV_per_atom": -0.433, "energy_above_hull_meV_per_atom": 11, "cohesive_energy_eV_per_atom": 4.11, "band_gap_eV": 0.0, "states_at_fermi_level_per_eV_per_atom": 0.42, "unenhanced_sommerfeld_coefficient_mJ_per_K2_per_mol_of_atoms": 0.99, "density_g_per_cm3": 5.43, "volume_Å3_per_atom": 12.89, "magnetic_order": "none", "dimensions_of_bonding": 3, "is_polar": false, "nearest_neighbours_Å": {"Ni–Si": 2.34, "Mg–Ni": 2.7}, "neighbours": {"Mg": "9 Ni (3 at 2.70 and 6 at 2.82 Å), 4 Mg (1 at 2.76 and 3 at 2.99 Å) and 3 Si at 2.88 Å", "Ni": "2 Si at 2.34 Å, 4 Ni (2 at 2.43 and 2 at 2.49 Å) and 6 Mg (2 at 2.70 and 4 at 2.82 Å)", "Si": "6 Ni at 2.34 Å and 6 Mg at 2.88 Å [icosahedron]"}, "shortest_distances_of_other_pairs_Å": {"Si–Si": 3.69}, "lowest_mixture_of_other_formulas": [{"formula": "Mg6Ni16Si7", "space_group": "Fm-3m", "share_of_atoms": 0.691, "formation_energy_eV_per_atom": -0.534, "structure_is_from": "the Materials Project"}, {"formula": "Mg2Ni", "space_group": "P6_222", "share_of_atoms": 0.262, "formation_energy_eV_per_atom": -0.123, "structure_is_from": "the Materials Project"}, {"formula": "MgNi2", "space_group": "P6_3/mmc", "share_of_atoms": 0.048, "formation_energy_eV_per_atom": -0.167, "structure_is_from": "the Materials Project"}], "energy_above_that_mixture_meV_per_atom": -24}, "structure": {"cell": {"a": 4.919, "c": 7.381}, "sites": [["Mg", "4f", "1/3", "2/3", 0.0632], ["Ni", "6h", 0.831, 0.662, 0.25], ["Si", "2a", 0, 0, 0]], "relaxed_in": "r²SCAN", "before_relaxation": {"source": "a calculated one from the Alexandria database", "space_group": "P6_3/mmc", "cell": {"a": 4.981, "c": 7.407}, "sites": [["Mg", "4f", "1/3", "2/3", 0.0631], ["Ni", "6h", 0.8307, 0.6614, 0.25], ["Si", "2a", 0, 0, 0]]}}, "notes_on_the_results": {"notes": ["The crystal lies 11 meV per atom above another structure of this formula, one from the Materials Project in space group R-3m. That structure has a formation energy of −0.444 eV per atom and 12.9 Å³ per atom, and is listed with 6 atoms in its primitive cell. On its own mesh of k-points, that structure's gap is zero in r²SCAN. The Materials Project or the COD lists a sample in that space group.", "No lower state came from starting with parallel spins."]}, "run_times": {"relaxation_and_ground_state": ["The learned potential PET-OMat, first guess at the structure, which DFT may not use (12 atoms): 10 s on 4 vCPUs (AMD EPYC).", "r²SCAN single point, 5 runs (12 atoms): from 8 s (245 k-points, light settings) to 15 s (700 k-points) on 4 vCPUs (AMD EPYC), summing to 61 s.", "r²SCAN relaxation (12 atoms, 320 k-points, 5 steps): 9 s on 16 vCPUs (Intel Xeon).", "r²SCAN single point with band energies (12 atoms, 384 k-points, bands at 138 k-points): 7 s on 16 vCPUs (AMD EPYC).", "Together these used 9.0 vCPU-minutes."]}}